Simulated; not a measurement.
{"formula": "La12Ni2Ir5", "space_group": "C2/m", "property": "orbital make-up of the electronic states", "method": {"name": "r²SCAN, with Löwdin's projections of the states", "program": "our DFT code", "known_error": "In our tests on 61 crystals, our DFT code and VASP agreed within 0.05 eV on a centre and 1 point on a share nine times in ten, but another choice of orbitals often changes a share by 10 to 60% of itself, and typically moves a centre by 0.1 eV, or by 0.3 for an early metal's d and 0.7 for a metal's p."}, "notes": ["Our DFT code projects the states on free atoms' orbitals, made orthogonal by Löwdin's method, and our own script averages over energy, so counts and shares are approximate.", "A shell's centre is the mean energy of the middle 80% of its filled states, over all its element's atoms, and its marks are the means around their 10% and 90% points. Its count includes its share of the bonds, so a formally empty shell has one too.", "Energies are from the Fermi level, and states are counted down to −12 eV, or −17 for La 5d. A shell may have gaps between its marks, so its centre is a mean and needn't be a level. Weight in a distant band can pull a mark far out, and the centre too.", "Densities of states are of both spins, and are converged to about 5%, except beside narrow peaks and in dips. Those at the Fermi level are averaged over about 0.1 eV, so beside a steep edge they take in its tail.", "The rest of the states lies in shells that aren't named, such as most elements' outer s, or in no orbital, as between the atoms. Most metals' empty p shells aren't projected on, so their neighbours' counts and shares take in part of that weight.", "The d shell of La is wide enough to take in part of the neighbours' states, so its weight in the filled states and at the Fermi level can be too high.", "The f shell of La is empty in the free atom, so its count is mixed in from other states, and its weight in the filled states and at the Fermi level depends much on the projection.", "These states are calculated without spin–orbit coupling, which would split Ir 5d."], "structure": {"cell": {"a": 16.076, "b": 7.435, "c": 9.68, "beta": 106.68}, "sites": [["La", "4i", 0.0592, 0, 0.7944], ["La", "4i", 0.4945, 0, 0.2027], ["La", "8j", 0.1491, 0.2539, 0.5509], ["La", "8j", 0.1754, 0.2507, 0.1118], ["Ni", "4g", 0, 0.1786, 0], ["Ir", "2c", 0, 0, 0.5], ["Ir", "4i", 0.3025, 0, 0.6503], ["Ir", "4i", 0.3229, 0, 0.1609]], "relaxed_in": "r²SCAN", "starting_structure": "a calculated one from the Alexandria database"}, "values": {"filled_shells": {"La 5d": {"electrons_per_atom": 2.2, "centre_eV": -2.01, "lower_mark_eV": -3.6, "upper_mark_eV": -0.3}, "La 4f": {"electrons_per_atom": 0.2, "centre_eV": -2.05, "lower_mark_eV": -3.2, "upper_mark_eV": -0.3}, "Ni 3d": {"electrons_per_atom": 8.8, "centre_eV": -2.09, "lower_mark_eV": -2.7, "upper_mark_eV": -1.5}, "Ir 5d": {"electrons_per_atom": 8.0, "centre_eV": -2.67, "lower_mark_eV": -3.3, "upper_mark_eV": -2.0}}, "states_at_the_fermi_level_per_eV_per_atom": 0.79, "mean_states_per_eV_per_atom_in_ranges_from_the_fermi_level": {"−1.5 to 0 eV": 0.61, "−0.3 to 0 eV": 0.77, "0 to 0.3 eV": 0.81, "0 to 1.5 eV": 1.04}, "shares_at_the_fermi_level_percent": {"La 5d": 65, "Ir 5d": 6, "La 4f": 6, "Ni 3d": 3, "the rest": 20}, "states_at_the_fermi_level_per_eV_per_atom_of_its_element": {"La 5d": 0.81, "La 4f": 0.078, "Ni 3d": 0.21, "Ir 5d": 0.19}}, "ground_state": {"method": "r²SCAN", "program": "our DFT code", "energy_above_hull_meV_per_atom": 37, "magnetic_order": "none"}, "notes_on_the_results": {"notes": ["Within 1.5 eV of the Fermi level the density of states, per eV and atom and averaged over about 0.1 eV, is highest (1.62) at the upper end of that range. Within 1.5 eV of the Fermi level it is lowest (0.22) at −1.30 eV."]}, "run_times": {"this_property": ["Our DFT code, r²SCAN single point with density of states (19 atoms, 144 k-points, 700-point k-mesh for the density of states): 8.5 min on 16 vCPUs (Intel Xeon)."]}}